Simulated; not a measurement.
{"formula": "Cs3Br3F", "space_group": "C2/m", "property": "band gap", "method": {"name": "HSE06, without phonons or spin–orbit coupling, but for the values that name the coupling", "program": "dft", "known_error": "In our tests on 150 semiconductors to which it gave 1 to 4 eV, HSE06 missed the measured gap by 0.3 eV on average, and was up to about 1 eV too narrow in ionic ones."}, "notes": ["Coordinates of k are in the reciprocal axes of the conventional cell."], "structure": {"cell": {"a": 9.572, "b": 14.387, "c": 8.375, "beta": 106.44}, "sites": [["Cs", "4i", 0.1524, 0, 0.3239], ["Cs", "8j", 0.2396, 0.176, 0.7484], ["Br", "4g", 0, 0.1697, 0], ["Br", "4h", 0, 0.3544, 0.5], ["Br", "4i", 0.4767, 0, 0.1316], ["F", "4i", 0.1383, 0, 0.6571]], "relaxed_in": "r²SCAN+rVV10", "starting_structure": "a calculated one from the Alexandria database"}, "values": {"band_gap_eV": 2.33, "gap_type": "indirect", "valence_top_at": "zone-boundary point k = (0, 1, 0)", "conduction_bottom_at": "zone-boundary point k = (0, 1, 0.5)", "least_direct_gap_eV": 2.39, "least_direct_gap_at": "zone-boundary point k = (0, 1, 0)", "band_gap_with_spin_orbit_eV": 2.29}, "ground_state": {"method": "r²SCAN+rVV10", "program": "dft", "energy_above_hull_meV_per_atom": 101, "band_gap_eV": 1.53, "magnetic_order": "none"}, "notes_on_the_results": {"notes": ["The gap with spin–orbit coupling is HSE06's, less the 0.04 eV that the coupling takes from the gap in r²SCAN on this structure."]}, "run_times": {"this_property": ["HSE06 single point with band energies (14 atoms, 3×3×3 k-mesh, bands at 6 k-points): 36 s on 32 vCPUs (Intel Xeon).", "r²SCAN single point (14 atoms, 3×3×3 k-mesh): 16 s on 4 vCPUs (Intel Xeon).", "r²SCAN single point (14 atoms, 80 k-points): 12 s on 16 vCPUs (Intel Xeon).", "r²SCAN single point with band energies, 2 runs (14 atoms, 3×3×3 k-mesh): 10 s (bands at 25 k-points) and 18 s (bands at 49 k-points) on 16 vCPUs (Intel Xeon).", "r²SCAN+SOC single point with band energies (14 atoms, 3×3×3 k-mesh, with a search for the band edges over many further k-points): 34 s on 16 vCPUs (Intel Xeon).", "Together these used 40 vCPU-minutes.", "Of these, the runs added for a study of the band edges with spin–orbit coupling (methods run: r²SCAN, r²SCAN+SOC) used 21 vCPU-minutes.", "A calculation may also rest on runs that weren't added for it."]}}